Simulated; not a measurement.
{"formula": "InVO4", "space_group": "Cmcm", "property": "the band gap in the modified Becke–Johnson potential, a semilocal stand-in for a hybrid", "method": {"name": "the mBJ potential, starting from the crystal as relaxed in r²SCAN", "program": "VASP 6.6.1", "run_in": "mBJ", "in_general": "Tran and Blaha's potential (2009) is made for gaps. It is self-consistent on the ground state's structure and magnetic order, without spin–orbit coupling. In our tests against measured gaps, it erred by 0.2 eV without bias for 29 common s–p semiconductors, where r²SCAN was 0.55 too low. mBJ averaged 0.7 too low for wide-gap insulators, 0.4 for empty d shells and 1.3 for copper(I). Open d shells can be far off. VASP gives the potential and its levels, and our own scripts find the band edges.", "caveats": ["The authors of mBJ fitted its two parameters to the measured band gaps of 23 solids, and this crystal may have been among them."]}, "structure": {"cell": {"a": 5.745, "b": 8.523, "c": 6.645}, "sites": [["In", "4a", 0, 0, 0], ["V", "4c", 0, 0.3599, 0.25], ["O", "8f", 0, 0.248, 0.0458], ["O", "8g", 0.2431, 0.9752, 0.25]], "relaxed_in": "r²SCAN", "starting_structure": "a measured one from the Crystallography Open Database"}, "values": {"band_gap_in_mBJ_in_eV": 4.1, "excess_of_the_least_direct_gap_over_the_band_gap_in_mBJ_in_eV": 0}, "notes_on_the_results": {"notes": ["Band gap in mBJ, by VASP, on the structure that r²SCAN gave: 4.10 eV, direct, at the zone-boundary point k = (0, 1, 0). Here k is in the reciprocal axes of the conventional cell.", "The potential's strength c, which follows from the cell's mean of |∇ρ|/ρ, is 1.45. Becke and Johnson's own potential has c = 1.", "Band gap in r²SCAN itself, by our DFT code in the ground state: 3.60 eV, direct, at the zone-boundary point k = (0, 1, 0)."]}, "run_times": {"this_calculation": ["VASP, mBJ ground state and band-edge search (12 atoms, 60 k-points): 3.1 min on 16 vCPUs (Intel Xeon)."]}}